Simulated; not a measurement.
{"formula": "Li2HgBr4", "space_group": "I-4", "property": "relaxed structure and formation energy", "method": {"name": "r²SCAN+rVV10", "program": "dft"}, "notes": ["A learned potential took the relaxation's first steps, and DFT finished it. No distortion of lower symmetry was looked for, except any that an order of spins or orbitals brings, so the crystal may be unstable against one.", "The values with spin–orbit coupling rest on a further run, with no atom moved. All the others leave it out.", "The hull is built from a list of measured and predicted phases of these elements, in the same method. Most of those were relaxed by a learned potential and then loosely by DFT, which in a few left the potential's cell as it was.", "A label such as Li1 counts that element's sites, in the structure's order.", "The formation energy is relative to bcc Li, solid Hg and solid Br₂.", "The gap of a halide in r²SCAN+rVV10 is typically 25 to 35% too narrow, by our tests.", "With spin–orbit coupling a gap in r²SCAN+rVV10 is usually too narrow, so it needn't be nearer the real one than the gap without."], "structure": {"cell": {"a": 5.794, "c": 11.667}, "sites": [["Li", "2a", 0, 0, 0], ["Li", "2c", 0, 0.5, 0.25], ["Hg", "2b", 0, 0, 0.5], ["Br", "8g", 0.2319, 0.2466, 0.8663]], "relaxed_in": "r²SCAN+rVV10", "before_relaxation": {"source": "a calculated one from the Open Quantum Materials Database", "space_group": "I-4", "cell": {"a": 5.915, "c": 11.984}, "sites": [["Li", "2a", 0, 0, 0], ["Li", "2c", 0, 0.5, 0.25], ["Hg", "2b", 0, 0, 0.5], ["Br", "8g", 0.239, 0.2427, 0.8693]]}}, "values": {"formation_energy_eV_per_atom": -1.189, "energy_above_hull_meV_per_atom": 36, "cohesive_energy_eV_per_atom": 2.6, "band_gap_eV": 2.83, "gap_is_direct": true, "least_direct_gap_eV": 2.83, "density_g_per_cm3": 4.53, "volume_Å3_per_atom": 27.98, "magnetic_order": "none", "formation_energy_with_spin_orbit_eV_per_atom": -1.187, "band_gap_with_spin_orbit_eV": 2.68, "least_direct_gap_with_spin_orbit_eV": 2.68, "dimensions_of_bonding": 3, "is_polar": false, "nearest_neighbours_Å": {"Li–Br": 2.51, "Hg–Br": 2.65}, "neighbours": {"Li1": "4 Br at 2.51 Å [LiBr₄ tetrahedron, angles 103 to 113°]", "Li2": "4 Br at 2.51 Å [LiBr₄ tetrahedron, angles 107 to 115°]", "Hg": "4 Br at 2.65 Å [HgBr₄ tetrahedron]", "Br": "2 Li at 2.51 Å and 1 Hg at 2.65 Å"}, "lowest_mixture_of_other_formulas": [{"formula": "LiBr", "space_group": "Fm-3m", "share_of_atoms": 0.571, "formation_energy_eV_per_atom": -1.736, "structure_is_from": "the Materials Project"}, {"formula": "HgBr2", "space_group": "Cmc2_1", "share_of_atoms": 0.429, "formation_energy_eV_per_atom": -0.542, "structure_is_from": "the Materials Project"}], "energy_above_that_mixture_meV_per_atom": 36}, "notes_on_the_results": {"notes": ["Through its 4 Br, each Li shares corners with 4 Li (Li–Br–Li 110°) and 4 Hg. Through its 4 Br, Hg shares corners with 8 Li.", "Another structure of this formula, one built by analogy in space group Pnma, lies 8 meV per atom below the crystal. That structure has a formation energy of −1.197 eV per atom and 25.5 Å³ per atom, and is listed with 28 atoms in its primitive cell. On its own mesh of k-points, that structure's gap is 2.7 eV in r²SCAN+rVV10.", "The relaxed crystal is itself among the listed phases, one from OQMD.", "No moments survive from a start with parallel spins.", "The band gap is direct, at Γ."], "on_the_method": {"known_error": "On compounds with a large volume per atom in our tests, it missed measured formation enthalpies by 0.06 eV per atom and volumes by 1.7% on average. Its competing phases and elements may have used any of our builds. Put on one zero, their energies agreed within 0.13 meV per atom in nine of ten, but about one magnetic run in fifty ended in another state."}}, "run_times": {"relaxation_and_ground_state": ["The learned potential PET-MAD, first guess at the structure, which DFT may not use (7 atoms): 11 s on 4 vCPUs (AMD EPYC).", "r²SCAN+rVV10 single point, 3 runs (7 atoms): from 4 s (32 k-points) to 14 s (200 k-points) on 4 vCPUs, summing to 27 s.", "r²SCAN+rVV10 relaxation (7 atoms, 4×4×4 k-mesh, 6 steps): 13 s on 4 vCPUs (Intel Xeon).", "r²SCAN+rVV10 single point with band energies, 2 runs (7 atoms, 4×4×4 k-mesh): 5 s (bands at 3 k-points) and 17 s (bands at 62 k-points) on 4 vCPUs.", "r²SCAN+rVV10+SOC single point with band energies (7 atoms, 32 k-points, bands at 7 k-points): 7 s on 4 vCPUs (AMD EPYC).", "r²SCAN+rVV10+SOC single point with band energies (7 atoms, 32 k-points, with a search for the band edges over many further k-points): 14 s on 16 vCPUs (Intel Xeon).", "Together these used 9.1 vCPU-minutes."]}}